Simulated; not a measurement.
{"formula": "MgNiF6", "space_group": "R-3m", "property": "band gap", "method": {"name": "HSE06, without phonons or spin–orbit coupling, but for the values that name the coupling", "program": "dft", "known_error": "In our tests on eight compounds of Cr, Fe, Co or Ni without moments, HSE06's gap was always wider than the measured one, by 0.5 to 2.3 eV, about as much as it lay above plain r²SCAN's."}, "notes": ["If this gap lies between the filled and the empty d levels of Ni, HSE06 may overstate it, since in pyrite it sets such levels over 1 eV farther apart than GW does (Zhang and Jiang, 2021, Front. Chem. 9, 747972).", "Coordinates of k are in the reciprocal axes of the conventional cell."], "caution": "The crystal's structure or ground state is in some doubt; see the notes after the results.", "values": {"band_gap_eV": 4.25, "gap_type": "indirect", "valence_top_at": "Γ", "conduction_bottom_at": "zone-boundary point k = (0, 1, 0.5)", "least_direct_gap_eV": 4.32, "least_direct_gap_at": "zone-boundary point k = (0, 1, 0.5)", "band_gap_with_spin_orbit_eV": 4.23}, "structure": {"cell": {"a": 8.431, "c": 5.238}, "sites": [["Mg", "3a", 0, 0, 0], ["Ni", "3b", 0, 0, 0.5], ["F", "18h", 0.0944, 0.9056, 0.7141]], "relaxed_in": "r²SCAN+U+rVV10 (U = 2.4 eV on Ni)", "starting_structure": "a guess, made by putting other elements into another crystal's structure, and relaxing or resizing it with learned potentials"}, "ground_state": {"method": "r²SCAN+U+rVV10", "program": "dft", "energy_above_hull_meV_per_atom": 149, "band_gap_eV": 2.59, "magnetic_order": "none"}, "notes_on_the_results": {"notes": ["The gap with spin–orbit coupling is HSE06's, less the 0.02 eV that the coupling takes from the gap in r²SCAN on this structure.", "In r²SCAN the coupling makes the gap direct.", "The remaining notes are on the crystal's structure and ground state.", "The crystal lies 149 meV per atom above another structure of this formula, one from the Materials Project in space group R-3."]}, "run_times": {"this_property": ["HSE06 single point with band energies (8 atoms, 5×5×5 k-mesh, bands at 3 k-points): 16 s on 16 vCPUs (Intel Xeon).", "r²SCAN single point, 2 runs (8 atoms): 6 s (5×5×5 k-mesh) and 12 s (7×7×7 k-mesh) on 4 vCPUs (Intel Xeon).", "r²SCAN single point with band energies, 2 runs (8 atoms, 5×5×5 k-mesh): 8 s (bands at 9 k-points) and 9 s (bands at 67 k-points) on 4 vCPUs (Intel Xeon).", "r²SCAN+SOC single point with band energies (8 atoms, 5×5×5 k-mesh, with a search for the band edges over many further k-points): 4 s on 16 vCPUs (Intel Xeon).", "Together these used 7.7 vCPU-minutes.", "Of these, the runs added for a hybrid functional (methods run: HSE06) used 4.3 vCPU-minutes.", "Of these, the runs added for a study of the band edges with spin–orbit coupling (methods run: r²SCAN, r²SCAN+SOC) used 3.4 vCPU-minutes.", "A calculation may also rest on runs that weren't added for it."]}}